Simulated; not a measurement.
{"formula": "ThRu3C", "space_group": "Pm-3m", "property": "electric field gradients and quadrupole couplings", "method": {"name": "r²SCAN", "program": "dft", "known_error": "In our tests on 74 crystals, 83 quadrupole couplings of various elements lay typically 10% from the measured ones, and within 25% four times in five, though small ones can be far off."}, "notes": ["The gradients are for atoms at rest. Vzz is the tensor's principal value of largest size. A coupling is the size of eQVzz/h, for the isotope's tabulated quadrupole moment Q (Stone, IAEA, INDC(NDS)-0833, 2021).", "Spin–orbit coupling is left out, which can move the gradients at and beside Th. In our tests it moved some heavy elements' by next to nothing, and Bi's in Bi₂Se₃ by over half."], "values": {"sites": {"Th": {"Vzz_1e21_V_per_m2": 0.0}, "Ru": {"Vzz_1e21_V_per_m2": -3.15, "asymmetry": 0.0, "Vzz_axis": "along ⟨100⟩ (towards a neighbouring C)", "isotope": "101Ru", "quadrupole_coupling_size_MHz": 35.0, "highest_NQR_line_MHz": 10.5}, "C": {"Vzz_1e21_V_per_m2": 0.0}}}, "structure": {"cell": {"a": 4.21}, "sites": [["Th", "1a", 0, 0, 0], ["Ru", "3c", 0, 0.5, 0.5], ["C", "1b", 0.5, 0.5, 0.5]], "relaxed_in": "r²SCAN", "starting_structure": "a calculated one from the Materials Project"}, "ground_state": {"method": "r²SCAN", "program": "dft", "energy_above_hull_meV_per_atom": 0, "magnetic_order": "none"}, "notes_on_the_results": {"notes": ["Among the atoms of Ru, Vzz lies along 3 different directions.", "By Löwdin's projections, Ru's d orbitals hold 7.26 electrons, and dxy + dx²−y² − (dxz + dyz)/2 − dz² is +0.54, with z along the axis of Vzz. These counts move charge from anions to cations, so they compare only between sites with like neighbours, and to about 0.03 electron. A positive imbalance makes Vzz more positive, but uneven p orbitals, which aren't counted, often outweigh it."]}, "run_times": {"this_property": ["r²SCAN single point with electric field gradients, 2 runs (5 atoms): 7 s (2,916 k-points) and 9 s (5,324 k-points) on 4 vCPUs (AMD EPYC).", "r²SCAN single point (5 atoms, 1,372 k-points): 6 s on 4 vCPUs (AMD EPYC).", "Together these used 88 vCPU-seconds."]}}